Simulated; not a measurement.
{"step": "CH3NC(CH3)NCH* + O* → CH3NC(CH3)NC* + OH*", "face": "Rh(111)", "about": "Part of a network of reactions for the thermal atomic layer deposition of Rh on itself. The slab was cut from the crystal at rev-vdW-DF2's lattice (a = 3.811 Å), and is 6.6 Å thick, with its lowest 50% of atoms held. In rev-vdW-DF2's tests of this slab with Cl, CO and an adatom, a finer k-mesh than the energies' moved an energy of adsorption by up to 0.01 eV (0.6%), a wider cell (where the site was the same) by 0.04 eV (2.1%), and more held layers by 0.06 eV (3.0%), where the percentages are of those energies' mean size. The clean slab has no moment in rev-vdW-DF2, but r²SCAN+rVV10 has a magnetic state that is 3 meV an atom lower, which isn't used.", "method": "Plane-wave PAW DFT in our DFT code. rev-vdW-DF2 made the structures and vibrations, from starts that learned potentials proposed, and r²SCAN+rVV10, optB88-vdW and RPBE are single points on those structures. optB88-vdW is close kin to rev-vdW-DF2, so their agreement shows little, and RPBE has no dispersion, so it binds large fragments too weakly. A star marks what is adsorbed. Each fragment is alone in its cell on a clean face, where a film that grows is crowded and rough. Energies are electronic, with no zero-point energy unless they say so. The slab is Rh64, with its lowest 32 atoms held, in a cell of 1.01 nm² by 25 Å, with a dipole correction. Its k-mesh is 2×2 shifted for structures and 3×3 shifted for energies, which are extrapolated from a Gaussian smearing of 0.2 eV. Each energy had a search for lower electronic states. rev-vdW-DF2's also tested for a magnet, and the other methods have spin only where it found one. Wavenumbers are with the slab held still, so by the reduced mass the stretch of a bond to one of its atoms is too low, by up to about half where that atom is much the lighter. Reactants and products are each at their lowest found, and apart, from runs that aren't among those timed here. Atoms count as bonded within 1.22 times the sum of their covalent radii plus 0.1 Å, and hollows of different stacking aren't told apart.", "search": "The learned potential PET-MAD began 18 scans and 40 guesses with the bonds half made, and refined the lowest, which it also tried at 24 other places. Another learned potential climbed from 32 copies of the lowest tops. DFT tried 4 of the lowest paths, and a lower one may exist. Moves between sites and conformers are taken to be faster than the step. One calculator jumped between all these structures, which is the likely cause of any warning on its trajectory's energy.", "known_errors": ["Against 15 barriers of small molecules on Ru, Rh, Ir and NiAl, derived from measurements (three are those of functionals that match molecular beams, one of them RPBE), the mean absolute error was 0.41 eV (46% of the mean size) in rev-vdW-DF2, 0.50 (55%) in r²SCAN+rVV10, 0.35 (39%) in optB88-vdW and 0.16 (18%) in RPBE. On average rev-vdW-DF2 put the 7 from the gas 0.56 eV (77%) too low, the 5 splittings on the surface 0.29 eV (31%) too low and the 3 recombinations 0.28 eV (22%) too high. In rev-vdW-DF2, 29 differences between them of over 0.2 eV (0.87 on average) were 58% off, and 86% had the right sign. So rev-vdW-DF2 missed our pass mark (0.2 eV and 25%, with differences under 50% off and 85% right in sign). RPBE met it. Trends between faces are barely tested. No measured case had a halogen, a precursor or a large ligand, or was on Mo or a silicide.", "A random 162 steps were searched again on PET-MAD alone, about three times as hard and from another seed. In rev-vdW-DF2 its top was over 0.1 eV lower (about 14% of a typical barrier) in 24, and that much higher in 11. Only 10 of the lower ones were converged saddles that lead to the products, and those were at most 0.5 eV lower.", "As a test of the program alone, VASP made r²SCAN+rVV10 single points on the same structures for 1099 steps of smaller fragments without spin. Its barriers differed from our DFT code's by a mean 0.004 eV (0.6% of their mean size), and by at most 0.03."], "outcome": "The top is a saddle that was converged on DFT's forces, with a negative curvature along its mode. DFT relaxations from its two sides gave the structures before and after it. Those could stop at 0.05 eV/Å, so either may be a shelf and no true minimum.", "top_above_the_reactants_eV": {"rev-vdW-DF2": 1.53, "r²SCAN+rVV10": 1.59, "optB88-vdW": 1.53, "RPBE": 1.51, "range": "0.08 eV, 5% of their mean size (0.06 eV without RPBE)"}, "reaction_energy_eV": {"rev-vdW-DF2": 0.07, "r²SCAN+rVV10": 0.02, "optB88-vdW": 0.05, "RPBE": -0.08, "range": "0.15 eV, of values near zero (0.05 eV without RPBE)", "signs": "differ, but only by RPBE's"}, "rates": {"about": "By transition-state theory, at kT/h over the highest in free energy of the top and the two sides, with no tunnelling, diffusion or count of equivalent paths. Where two fragments meet, a constant is per site, and is to be multiplied by both coverages. The adsorbate's atoms vibrate harmonically on a rigid slab, with imaginary modes and those under 50 cm⁻¹ raised to that, which understates the entropy of what is loosely bound.", "°C": [200, 300, 400], "forward": {"rev-vdW-DF2_zero_point_change_to_the_top_eV": -0.17, "rev-vdW-DF2_prefactor_over_the_top_at_300_°C_per_s": "3.2e+13", "log10_rate_constant_per_s": {"rev-vdW-DF2": [-1.0, 1.6, 3.4], "r²SCAN+rVV10": [-1.7, 1.0, 3.0], "optB88-vdW": [-1.1, 1.5, 3.4], "RPBE": [-0.9, 1.7, 3.5], "range": [0.8, 0.7, 0.5], "range_without_RPBE": [0.7, 0.6, 0.4]}}, "backward": {"rev-vdW-DF2_zero_point_change_to_the_top_eV": -0.14, "rev-vdW-DF2_prefactor_over_the_top_at_300_°C_per_s": "8.3e+12", "log10_rate_constant_per_s": {"rev-vdW-DF2": [-1.1, 1.3, 3.1], "r²SCAN+rVV10": [-2.3, 0.4, 2.2], "optB88-vdW": [-1.4, 1.1, 2.9], "RPBE": [-2.6, 0.1, 2.0], "range": [1.5, 1.2, 1.1], "range_without_RPBE": [1.2, 0.9, 0.9]}}}, "in_rev-vdW-DF2": {"apart": {"CH3NC(CH3)NCH*": "C to 2 Rh; N to 2 Rh; N to 1 Rh", "O*": "O to 3 Rh", "CH3NC(CH3)NC*": "C to 3 Rh; N to 1 Rh", "OH*": "O to 3 Rh"}, "along_the_path": {"before": {"eV_against_the_top_on_the_structures_mesh": -1.19, "parting_C1–H2_Å": 1.1, "forming_H2–O14_Å": 2.39, "bonded": "C to 2 Rh; N to 1 Rh (×2); O to 3 Rh"}, "top": {"eV_against_the_top_on_the_structures_mesh": 0.0, "parting_C1–H2_Å": 1.47, "forming_H2–O14_Å": 1.18, "bonded": "C to 3 Rh; N to 1 Rh (×2); O to 3 Rh"}, "after": {"eV_against_the_top_on_the_structures_mesh": -1.31, "parting_C1–H2_Å": 2.75, "forming_H2–O14_Å": 0.98, "bonded": "C to 3 Rh; N to 1 Rh; O to 2 Rh"}}, "at_the_top": {"bonds_to_the_slab_Å": {"C1–Rh(s)": [1.97, 2.27, 2.49], "N3–Rh(s)": [2.06], "N9–Rh(s)": [2.09], "O14–Rh(s)": [2.04, 2.18, 2.23]}, "own_bonds_Å": {"C1–N3": 1.33, "N3–C4": 1.4, "C4–C5": 1.5, "C4–N9": 1.3, "N9–C10": 1.46, "H2–O14": 1.18}, "bader_charge_e": -0.92, "bader_charges_e": {"C1": 0.19, "N3": -1.14, "C4": 1.01, "C5": 0.03, "N9": -1.08, "C10": 0.32, "O14": -0.9}, "work_function_eV": {"clean": 5.43, "with_it": 4.16}, "d_band_centre_of_the_bonded_atoms_when_clean_eV": -1.77, "largest_move_of_a_slab_atom_Å": 0.15, "wavenumbers_cm-1": "1378i 55 78 90 109 122 157 200 225 250 251 299 361 414 434 507 547 577 626 805 962 1002 1035 1059 1080 1108 1220 1263 1336 1351 1379 1406 1414 1431 1441 1564 2919 2946 2974 3009 3015 3052", "structure_Å": "C1 0.00 0.00 1.62; H2 -1.43 -0.01 1.96; N3 0.87 0.94 1.97; C4 0.53 2.03 2.76; C5 0.37 1.74 4.23; H6 -0.48 2.28 4.66; H7 1.28 2.04 4.78; H8 0.24 0.66 4.37; N9 0.37 3.19 2.20; C10 0.15 4.38 3.03; H11 -0.92 4.64 3.02; H12 0.49 4.23 4.06; H13 0.70 5.22 2.58; O14 -2.50 0.11 1.49; Rh(s) 0.21 -1.29 0.15; Rh(s) -1.22 1.06 0.02; Rh(s) 1.59 1.09 0.04; Rh(s) 0.21 3.40 0.13; Rh(s) -2.56 -1.32 0.04; Rh(s) -3.90 1.07 0.05"}}, "run_times": ["a search for a fragment's poses with the learned potential PET-MAD (77 atoms): 987 s on 16 vCPUs (Intel Xeon).", "a search for a step's saddles with the learned potential PET-MAD (78 atoms): 2,211 s on 16 vCPUs (AMD EPYC).", "rev-vdW-DF2 search for a saddle and its ends in our DFT code, with the learned potential PET-MAD choosing the steps, 2 runs (78 atoms): 686 to 1,150 s each on 16 vCPUs (AMD EPYC, Intel Xeon).", "rev-vdW-DF2 relaxation of a slab in our DFT code (64 atoms): 27 s on 16 vCPUs (AMD EPYC).", "rev-vdW-DF2 single point on a slab in our DFT code, with a search for lower electronic states, 3 runs (64 to 78 atoms): 18 to 303 s each on 16 vCPUs (AMD EPYC).", "r²SCAN+rVV10 single point on a slab in our DFT code, with a search for lower electronic states, 2 runs (64 to 78 atoms): 101 to 150 s each on 16 vCPUs (AMD EPYC).", "optB88-vdW single point on a slab in our DFT code, with a search for lower electronic states, 2 runs (64 to 78 atoms): 40 to 166 s each on 16 vCPUs (AMD EPYC, Intel Xeon).", "RPBE single point on a slab in our DFT code, with a search for lower electronic states, 2 runs (64 to 78 atoms): 29 to 39 s each on 16 vCPUs (AMD EPYC).", "searches for saddles and their ends with a learned potential, and not DFT (78 atoms): 8 s on one shared H100.", "rev-vdW-DF2 force constants of an adsorbate by finite differences in our DFT code, 3 runs (78 atoms): 349 to 635 s each on 16 vCPUs (AMD EPYC, Intel Xeon)."]}